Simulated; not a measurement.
{"formula": "YBiO4", "space_group": "P2/c", "property": "point defect", "of": {"defect": "Bi vacancy"}, "method": {"name": "HSE06 supercell at one k-point, with the atoms held where r²SCAN left them after a search in PBEsol, and corrected for its size", "program": "VASP 6.6.1, with our DFT code for the band gap and the permittivities, and pydefect 0.10.1 for the correction"}, "notes": ["Charges from +3 to −5 were calculated, in a supercell of 72 atoms whose images lie 9.6 Å apart. There, at one mean-value k-point, away from Γ, VASP relaxed 81 defect structures with PBEsol, and then, with r²SCAN, the best at each charge that the defect held. A relaxation stops, often at its first step in the second functional, once it is predicted to gain under 4 meV more in the first or 8 meV in the second, and that gain is counted. One that runs out of steps may have up to 50 meV left. The size correction (after Kumagai and Oba) uses a static permittivity of 18 to 32 by axis.", "At a charge of −3 or above, the vacancy's holes can bond the anions around it in many ways. So further starting structures brought those anions together, or moved one towards the empty site. The most promising new structures, if any, were also relaxed in r²SCAN, and count where it finds them clearly lower. A still lower one isn't ruled out.", "Only the nearest neighbours are listed, so longer bonds may be left out.", "The remaining notes are on the crystal's structure and ground state.", "The gap in r²SCAN is typically 20 to 30% too narrow, by our tests."], "caution": "Some of these results are doubtful; see the notes after them.", "values": {"host_band_gap_eV": 2.16, "stable_charges": null, "transition_levels": [{"charges": "+2/0", "above_valence_band_eV": null, "below_conduction_band_eV": null}]}, "structure": {"cell": {"a": 5.251, "b": 5.509, "c": 5.469, "beta": 94.39}, "sites": [["Y", "2e", 0, 0.2341, 0.25], ["Bi", "2f", 0.5, 0.7147, 0.25], ["O", "4g", 0.2442, 0.0593, 0.5709], ["O", "4g", 0.2529, 0.4508, 0.9779]], "relaxed_in": "r²SCAN", "starting_structure": "a calculated one, made by putting other elements into a structure from the Materials Project or the Crystallography Open Database and relaxing it with the learned potential PET-OMat"}, "ground_state": {"method": "r²SCAN", "program": "our DFT code", "energy_above_hull_meV_per_atom": 0, "magnetic_order": "none"}, "notes_on_the_results": {"notes": ["VASP then ran HSE06 on six of the defect's structures and on the perfect cell, with the atoms held. Those are the states that were stable in r²SCAN or might become so, and the hybrid hasn't tested any other charge. The valence-band top is the perfect cell's highest level, moved by r²SCAN's step from its k-point to the true top, and the gap of 2.2 eV is HSE06's by our DFT code. These values leave out spin–orbit coupling, which widens the ground state's gap by 0.03 eV.", "The study in r²SCAN has these doubts. The closed shell at a charge of +1 came out unstable beside a stable open one, from whose structure it wasn't started. So a lower form or spin of it may have been missed, and its energy and levels aren't settled. That charge may be the lowest in mid-gap, so the energy there isn't settled. The hybrid ran only on its structures, so a level beside a charge of +1 isn't settled here either.", "As the Fermi level rises through the gap, the defect's charge seems to go from +2 to 0. (+2/0) isn't settled: at a charge of +1, a further electron may well be held like the one before it, but this method can't show by how much. Whatever that state's energy, the charges +2 and 0 cross 1.69 eV above the valence-band top and 0.47 eV below the conduction-band bottom. The charge of 0 may not be stable at all, since the state at a charge of +1 may lie lower. No negative state was found to be stable in the gap (though the crossing (0/−2) lies only 0.06 eV inside the conduction band).", "Counting from the valence-band top, the study from r²SCAN's energies, in the same gap, has (+3/+2) at 0.42 eV; (+2/0) at 1.54 eV. Not all of that study's levels are settled.", "At a charge of 0, with one unpaired electron and 93% of the atoms' spin on three O, one O atom nearby moves 2.3 Å, into the empty site, and then has 2 O at 1.37 Å. At a charge of +2, with one unpaired electron and 93% of the atoms' spin on three O, one O atom nearby moves 2.7 Å, into the empty site, and then has 2 O at 1.35 Å, while one other O atom moves 1.6 Å away from the site, and 5 atoms have between them formed 3 O–O bonds of 1.35 to 1.46 Å.", "At a charge of +3, HSE06 leaves a force of 2.2 eV/Å, net of any in the perfect cell, on an atom of a localised state that misses being stable by 0.16 eV, so that state might gain up to some tenths of an eV by relaxing.", "These further numbers aren't settled. By HSE06's own states, at +3, +2, +1, 0, −1 and −2, (+2/+1) lies 0.49 eV inside the conduction band."], "on_the_method": {"known_error": "This sort of defect wasn't checked systematically, but donors' levels deeper than 0.1 eV were 0.3 eV from measured ones on average, and anion vacancies' 0.5 eV."}}, "run_times": {"this_property": ["Our DFT code, r²SCAN single point (12 atoms, 60 k-points): 5 s on 4 vCPUs (Intel Xeon 6975P-C).", "Our DFT code, HSE06 single point with band energies (12 atoms, 90 k-points, bands at 1 k-point): 70 s on 16 vCPUs (AMD EPYC).", "Our DFT code, r²SCAN single point with band energies (12 atoms, 126 k-points, bands at 4 k-points): 10 s on 4 vCPUs (AMD EPYC).", "Our DFT code, r²SCAN DFPT Γ-point phonons, permittivity and Born charges with their ground state (12 atoms, 150 k-points, further k-points of its own for the field's response): 2.1 min on 16 vCPUs (AMD EPYC).", "pydefect, finite-size charge corrections, 99 runs: 2 to 6 s each on 4 vCPUs, summing to 4.0 min.", "Its runs, timed or not, include those on the perfect crystal, and the semilocal search for the defect's structures."]}}